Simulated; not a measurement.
{"material": "amorphous Al₀.₈Dy₀.₂O₁.₅ on Ge", "family": "amorphous insulators on silicon, germanium and other cubic channels", "design": {"channel": "Ge", "host": "Al", "guest": "Dy", "share": 0.2, "nitrogen": 0}, "what": "one cell of amorphous Al₀.₈Dy₀.₂O₁.₅", "formula": "Al37Dy9O69", "method": "Quenched from the melt with the learned potential PET-MAD, which also gave the vibrations, and relaxed with its cell in r²SCAN (our DFT code). The gap with vibrations is from one snapshot, so its difference from the gap at rest is noisy. A gap is at Γ. It passes over one filled level for every 20 anions, and up to as many empty ones that are spread over fewer than ten atoms. Our DFT code is version 0.2.0, and VASP is version 6.6.1, in our patched build r10. PET-MAD gives forces in two ways, as the gradient of its energy and by a quicker direct prediction, which needn't agree with it. This cell was quenched with the gradient, and the glasses in the method's own check against measurements with the direct forces. The optical permittivity is from r²SCAN in VASP.", "check_against_measurements": {"summary": "This method failed its check, against internal photoemission from one group on 12 channels and photoemission from seven groups on silicon. Between channels, a change in the insulator's conduction edge over the channel's valence edge was 0.68 eV off (root mean square), where 0.5 was allowed and predicting no change gives 0.70. A change of insulator was 0.69 eV off for electrons, against 0.64, and 0.87 for holes, against 0.92. Without silica, both were about twice as far off as predicting no change. Against internal photoemission, the conduction edges of insulators other than silica lay 0.5 eV too low on silicon, on average, and 0.5 eV too high on germanium. Barriers for holes were 0.7 eV too high on average, and Al₂O₃'s and HfO₂'s on silicon 0.9 to 2.3 eV too high. Nine of the alloy channels weren't compared, SiGe among them. The channel's gap, which the barrier for electrons subtracts, is unchecked, as are the density, the permittivity and the bonds.", "properties": {}}, "known_limit": "Where our DFT code holds a lanthanide's 4f shell in the core, it uses pslibrary's PAW files with an added f projector. That projector was set by agreement with VASP, so a repeat in VASP isn't wholly independent.", "caveats": ["The learned potential treated Dy as Y. DFT has Dy with its 4f shell in the core, so the edges leave out any 4f levels.", "By our own rule, a cell is partly crystallised if its cations' strongest Bragg peak is over half a perfect crystal's. Glassy ones have 0.15 to 0.4 of it, and some lie between.", "The hybrid's gaps of these glasses can miss those of real films by about 2 eV either way. Silica's is 9.9 eV against a measured 8.9 (Afanas'ev and Stesmans, 2000)."], "quench_ps": 14.1, "partly_crystallised": false, "density_g_cm3": 4.337, "optical_permittivity_zz": 2.968, "gap_ev": {"r2scan": 4.435, "hse06": 5.501, "dielectric_dependent_pbe0": 7.094, "dielectric_dependent_pbe0_with_vibrations": 6.786}, "cations": {"Al": {"anions_around": 4.378, "median_bond_angstrom": 1.792}, "Dy": {"anions_around": 7.778, "median_bond_angstrom": 2.344}}, "largest_force_left_ev_angstrom": 0.048, "structure_from_learned_potential": {"lattice_angstrom": [[11.132, 0.0, 0.0], [0.0, 11.132, 0.0], [0.0, 0.0, 11.132]], "sites_fractional": [["O", 0.2485, 0.8407, 0.7718], ["O", 0.0477, 0.1665, 0.1557], ["O", 0.6162, 0.6548, 0.1052], ["O", 0.0189, 0.4642, 0.7804], ["Al", 0.1003, 0.225, 0.3075], ["O", 0.4587, 0.4111, 0.7583], ["O", 0.1751, 0.0491, 0.6896], ["Al", 0.9058, 0.1182, 0.0997], ["Al", 0.3834, 0.0201, 0.0369], ["Al", 0.0362, 0.7191, 0.5438], ["O", 0.6228, 0.0675, 0.6049], ["Al", 0.7839, 0.594, 0.4431], ["Al", 0.4089, 0.1732, 0.2744], ["O", 0.5813, 0.5406, 0.8792], ["Al", 0.5931, 0.8676, 0.8105], ["O", 0.3316, 0.5701, 0.3841], ["Al", 0.7671, 0.7001, 0.6538], ["Al", 0.8182, 0.3717, 0.0022], ["Al", 0.0923, 0.6054, 0.7851], ["Al", 0.2743, 0.5634, 0.5442], ["O", 0.6983, 0.2437, 0.3181], ["O", 0.4663, 0.1077, 0.1398], ["O", 0.069, 0.6789, 0.9237], ["O", 0.9476, 0.2487, 0.3571], ["Al", 0.3628, 0.8169, 0.6619], ["Al", 0.3529, 0.7312, 0.3957], ["O", 0.1997, 0.5444, 0.6866], ["O", 0.4476, 0.0945, 0.403], ["O", 0.5124, 0.7078, 0.3991], ["O", 0.407, 0.9436, 0.5784], ["O", 0.3016, 0.8479, 0.3117], ["Al", 0.1492, 0.3901, 0.6678], ["O", 0.8276, 0.392, 0.6298], ["Dy", 0.3165, 0.4368, 0.2417], ["Dy", 0.6268, 0.2243, 0.1209], ["O", 0.1059, 0.397, 0.2731], ["Al", 0.6291, 0.7962, 0.341], ["Al", 0.1101, 0.8933, 0.701], ["O", 0.0528, 0.731, 0.6984], ["O", 0.5341, 0.3115, 0.9648], ["O", 0.4364, 0.5747, 0.6077], ["O", 0.8113, 0.1969, 0.5263], ["O", 0.1279, 0.0972, 0.4074], ["O", 0.6604, 0.508, 0.3603], ["Al", 0.5321, 0.9985, 0.4959], ["Dy", 0.2825, 0.1045, 0.5291], ["O", 0.0468, 0.9018, 0.2733], ["O", 0.4818, 0.758, 0.7589], ["O", 0.8486, 0.1308, 0.7533], ["O", 0.8776, 0.7008, 0.5359], ["Dy", 0.3387, 0.3906, 0.9294], ["Al", 0.8662, 0.4759, 0.7578], ["Al", 0.542, 0.5639, 0.4857], ["Dy", 0.8767, 0.7922, 0.8953], ["O", 0.2922, 0.7343, 0.545], ["Dy", 0.2826, 0.7493, 0.9473], ["O", 0.8933, 0.7335, 0.0806], ["O", 0.1729, 0.54, 0.0904], ["O", 0.1095, 0.6011, 0.4685], ["O", 0.6747, 0.8306, 0.9409], ["Al", 0.6011, 0.3792, 0.8373], ["Al", 0.4621, 0.5843, 0.7705], ["O", 0.4369, 0.8667, 0.0268], ["Al", 0.9165, 0.3323, 0.497], ["O", 0.0759, 0.1327, 0.9102], ["O", 0.3043, 0.1184, 0.9334], ["O", 0.7239, 0.8401, 0.7111], ["O", 0.24, 0.0162, 0.1198], ["O", 0.2168, 0.3001, 0.781], ["O", 0.9968, 0.6171, 0.236], ["O", 0.4884, 0.3156, 0.2625], ["O", 0.6496, 0.9082, 0.4472], ["O", 0.829, 0.6285, 0.7776], ["Al", 0.1933, 0.8905, 0.2099], ["Al", 0.6041, 0.3572, 0.3666], ["Al", 0.5367, 0.1277, 0.7222], ["Al", 0.4225, 0.3545, 0.6144], ["O", 0.8818, 0.9995, 0.4184], ["O", 0.2817, 0.3909, 0.5532], ["Al", 0.1696, 0.1475, 0.0471], ["Al", 0.5667, 0.5206, 0.0395], ["O", 0.9391, 0.4422, 0.0672], ["Al", 0.2037, 0.1471, 0.8101], ["O", 0.6427, 0.8703, 0.2016], ["Al", 0.7747, 0.2471, 0.675], ["O", 0.8943, 0.4801, 0.4113], ["O", 0.8117, 0.2204, 0.0282], ["O", 0.5316, 0.0116, 0.8261], ["Al", 0.5855, 0.8071, 0.0695], ["Dy", 0.8539, 0.8788, 0.2195], ["O", 0.7685, 0.7134, 0.3284], ["Al", 0.9433, 0.0622, 0.8586], ["O", 0.9708, 0.931, 0.7742], ["O", 0.0698, 0.8789, 0.5359], ["Dy", 0.8006, 0.9907, 0.5983], ["O", 0.4225, 0.4879, 0.0899], ["O", 0.2665, 0.2362, 0.2917], ["O", 0.2, 0.3078, 0.0551], ["O", 0.5303, 0.3927, 0.5015], ["Al", 0.823, 0.1502, 0.3621], ["O", 0.7717, 0.3958, 0.8559], ["O", 0.6963, 0.4299, 0.0911], ["O", 0.9023, 0.9926, 0.9998], ["Al", 0.0379, 0.5218, 0.3521], ["Al", 0.0624, 0.6635, 0.0918], ["Al", 0.088, 0.4104, 0.108], ["O", 0.6753, 0.6113, 0.5642], ["O", 0.4121, 0.1966, 0.65], ["O", 0.8133, 0.0733, 0.2162], ["Dy", 0.8002, 0.5803, 0.1789], ["O", 0.3387, 0.5855, 0.8724], ["O", 0.0558, 0.3256, 0.5623], ["O", 0.1682, 0.7814, 0.1027], ["O", 0.6319, 0.2553, 0.7401], ["Al", 0.0373, 0.9728, 0.4128]]}, "structure_after_r2scan": {"lattice_angstrom": [[10.979, 0.185, -0.093], [0.185, 11.017, 0.075], [-0.093, 0.075, 11.289]], "sites_fractional": [["O", 0.2516, 0.849, 0.7773], ["O", 0.0429, 0.1667, 0.1499], ["O", 0.6052, 0.6538, 0.1078], ["O", 0.0306, 0.4618, 0.7928], ["Al", 0.0981, 0.2228, 0.2959], ["O", 0.4519, 0.4085, 0.7618], ["O", 0.1717, 0.0534, 0.684], ["Al", 0.9029, 0.1116, 0.0954], ["Al", 0.3838, 0.0227, 0.0464], ["Al", 0.0461, 0.7146, 0.5491], ["O", 0.6303, 0.0753, 0.6055], ["Al", 0.7882, 0.5953, 0.4456], ["Al", 0.4076, 0.1779, 0.2795], ["O", 0.5619, 0.5396, 0.8855], ["Al", 0.5913, 0.8599, 0.8064], ["O", 0.3432, 0.5717, 0.3831], ["Al", 0.7704, 0.697, 0.653], ["Al", 0.8113, 0.3747, 0.008], ["Al", 0.1261, 0.6007, 0.7926], ["Al", 0.2748, 0.5501, 0.5331], ["O", 0.6988, 0.2423, 0.3147], ["O", 0.467, 0.1069, 0.1496], ["O", 0.0678, 0.6786, 0.9246], ["O", 0.9494, 0.2475, 0.3559], ["Al", 0.3614, 0.8206, 0.6624], ["Al", 0.3561, 0.7346, 0.4027], ["O", 0.1929, 0.5247, 0.665], ["O", 0.4339, 0.1126, 0.4165], ["O", 0.518, 0.7134, 0.4083], ["O", 0.4193, 0.9398, 0.5867], ["O", 0.3085, 0.8425, 0.303], ["Al", 0.1285, 0.3837, 0.6844], ["O", 0.8463, 0.3861, 0.6404], ["Dy", 0.3115, 0.4444, 0.2388], ["Dy", 0.6289, 0.2188, 0.1269], ["O", 0.0989, 0.3993, 0.2699], ["Al", 0.6255, 0.8074, 0.3426], ["Al", 0.1117, 0.8944, 0.6985], ["O", 0.0723, 0.7247, 0.7004], ["O", 0.5358, 0.3006, 0.9634], ["O", 0.4364, 0.5603, 0.6063], ["O", 0.8146, 0.2009, 0.5218], ["O", 0.1351, 0.0978, 0.4005], ["O", 0.6651, 0.5102, 0.3569], ["Al", 0.5265, 0.011, 0.5025], ["Dy", 0.2585, 0.1713, 0.5364], ["O", 0.051, 0.9033, 0.2771], ["O", 0.4767, 0.748, 0.7618], ["O", 0.8503, 0.1284, 0.7475], ["O", 0.8838, 0.6987, 0.5405], ["Dy", 0.3414, 0.3682, 0.9277], ["Al", 0.8733, 0.4731, 0.7675], ["Al", 0.546, 0.5635, 0.4866], ["Dy", 0.8787, 0.7877, 0.8928], ["O", 0.2925, 0.7324, 0.548], ["Dy", 0.2777, 0.7534, 0.9518], ["O", 0.8867, 0.7353, 0.0791], ["O", 0.167, 0.547, 0.1042], ["O", 0.1156, 0.6016, 0.4594], ["O", 0.6728, 0.82, 0.9377], ["Al", 0.6001, 0.3784, 0.8415], ["Al", 0.4448, 0.5796, 0.7695], ["O", 0.4346, 0.8685, 0.0273], ["Al", 0.9245, 0.3251, 0.4981], ["O", 0.0787, 0.1249, 0.907], ["O", 0.3094, 0.1259, 0.9387], ["O", 0.7204, 0.8378, 0.7063], ["O", 0.2381, 0.0186, 0.1185], ["O", 0.2199, 0.2884, 0.7751], ["O", 0.986, 0.6275, 0.24], ["O", 0.4861, 0.3215, 0.2638], ["O", 0.6462, 0.9251, 0.4396], ["O", 0.8323, 0.6267, 0.7783], ["Al", 0.1939, 0.8921, 0.2083], ["Al", 0.6067, 0.3596, 0.3646], ["Al", 0.5443, 0.1281, 0.7246], ["Al", 0.4368, 0.3586, 0.6121], ["O", 0.886, 0.0001, 0.4184], ["O", 0.2995, 0.3762, 0.5276], ["Al", 0.1652, 0.151, 0.0442], ["Al", 0.556, 0.5213, 0.0419], ["O", 0.9298, 0.4509, 0.0702], ["Al", 0.2072, 0.1355, 0.8105], ["O", 0.6436, 0.8696, 0.1982], ["Al", 0.7742, 0.2457, 0.6675], ["O", 0.9014, 0.4774, 0.4208], ["O", 0.8087, 0.2215, 0.028], ["O", 0.5376, 0.0087, 0.8239], ["Al", 0.5865, 0.8085, 0.0671], ["Dy", 0.8581, 0.871, 0.2272], ["O", 0.7671, 0.7172, 0.3344], ["Al", 0.944, 0.0578, 0.8551], ["O", 0.9708, 0.9259, 0.7717], ["O", 0.0682, 0.8775, 0.5388], ["Dy", 0.8058, 0.9866, 0.5962], ["O", 0.409, 0.4863, 0.0785], ["O", 0.2616, 0.2421, 0.2754], ["O", 0.1871, 0.3127, 0.0446], ["O", 0.5506, 0.3911, 0.5051], ["Al", 0.8256, 0.1478, 0.3593], ["O", 0.7687, 0.4052, 0.8628], ["O", 0.6872, 0.4284, 0.0957], ["O", 0.9018, 0.991, 0.9932], ["Al", 0.0353, 0.5258, 0.3493], ["Al", 0.0539, 0.6703, 0.0931], ["Al", 0.0822, 0.4172, 0.1078], ["O", 0.6812, 0.6064, 0.5646], ["O", 0.4198, 0.2005, 0.6533], ["O", 0.8134, 0.07, 0.213], ["Dy", 0.7888, 0.582, 0.1828], ["O", 0.2977, 0.5851, 0.8523], ["O", 0.0697, 0.3042, 0.5655], ["O", 0.1585, 0.7902, 0.0986], ["O", 0.6357, 0.2612, 0.7401], ["Al", 0.0456, 0.9737, 0.4145]]}, "run_times": ["r²SCAN and HSE06 on the channel's crystal in our DFT code (8 atoms): 44 s on 16 vCPUs (Intel Xeon).", "melt and quench of the insulator on the channel with PET-MAD, 10 runs (244 atoms): 864 to 1,401 s each on 16 vCPUs (AMD EPYC).", "r²SCAN relaxation of the stack in our DFT code, 10 runs (244 atoms): 256 to 697 s each on 16 vCPUs (AMD EPYC, Intel Xeon).", "melt, quench and vibrations of the glass with PET-MAD, on its energy's gradient, 6 runs (115 atoms): 3,983 to 4,101 s each on 4 vCPUs (AMD EPYC).", "r²SCAN relaxation of the glass in our DFT code, 6 runs (115 atoms): 103 to 271 s each on 16 vCPUs (AMD EPYC, Intel Xeon).", "levels of the glass in our DFT code, once with HSE06 and twice with dielectric-dependent PBE0, 6 runs (115 atoms): 166 to 311 s each on 16 vCPUs (AMD EPYC, Intel Xeon)."]}